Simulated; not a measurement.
{"title": "Selective deposition: Ru(tmm)(CO)₃ [tricarbonyl(trimethylenemethane)ruthenium] on a layer of the inhibitor toluidine [p-toluidine] on bare Ru(0001)", "layer": {"each_molecule_binds_by": "toluidine → C₇H₈N* + ½ H₂", "molecules_in_the_full_cell": 3, "molecules_per_nm2": 1.9, "note": "The layer is taken as given here, whether or not it would form and last at a process's temperature."}, "notation": "A star marks what is bound to the surface, and an inhibitor's group is written as its formula in square brackets.", "series": [{"series": "Selective deposition: Ru(tmm)(CO)₃ [tricarbonyl(trimethylenemethane)ruthenium] on a layer of toluidine [p-toluidine] on each surface", "what_changes": "the surface"}, {"series": "Selective deposition: each precursor on a layer of toluidine [p-toluidine] on bare Ru(0001)", "what_changes": "the precursor"}, {"series": "Selective deposition: Ru(tmm)(CO)₃ [tricarbonyl(trimethylenemethane)ruthenium] on a layer of each inhibitor on bare Ru(0001)", "what_changes": "the inhibitor"}], "method": {"slab": "The slab was cut from the bulk crystal, with 4 atomic layers. The lowest 2 are held at the bulk's places. Its pattern was then repeated in a wider cell. Learned potentials proposed the layer's packing. For this record DFT relaxed all but the 50 held atoms of the slab's 148 (Ru₁₀₀C₂₁H₂₄N₃), in a periodic cell of 13.49 by 13.49 Å at 120° (1.57 nm²) that is 27.5 Å high. Those atoms and that height are the full layer's.", "dft": "Plane-wave PAW DFT, with a cutoff of 540 eV (around which the plane waves fade out), a 2×2 mesh of k-points shifted from Γ by 0.5 and 0.5 of a step, Gaussian smearing of 0.2 eV and a dipole correction. Each gas is one molecule in a box, at the same cutoff. Structures were converged on r²SCAN+rVV10's own forces, to 0.05 eV/Å, or at worst 0.1, unless a doubt says otherwise, by our optimiser, in which a learned potential only chooses the next point. Each energy is then a single point with a search for lower electronic states, magnetic ones included. The values in optB88-vdW and rev-vdW-DF2 are such single points on r²SCAN+rVV10's structures, and not those methods' own minima or saddles.", "search": "The structures were proposed by the potential PET-MAD (PET-MAD-S 1.6, learned from r²SCAN without spin), with D3(BJ) added. For binding, the whole precursor was dropped on the layer from up to 32 starts, and the lowest were briefly annealed with the layer. A reaction's own start counts as bound too, unless the potential's way in to it has a hump that would hinder it. A lower start behind such a hump is noted, or listed as a reaction if it binds by over 1.8 eV. Each search's energies count from the lowest, in DFT, of a few forms of the layer alone, among them any lower one that it had itself made. These reactions were searched, unless a note says otherwise: up to three sorts with the face itself, at the roomiest places that the layer leaves, and the likeliest of a few sorts of attack on the inhibitor. For each, the precursor was lowered into the layer from up to 32 starts, held with its bonds half made, and annealed. The lowest structures were climbed to saddles, or scanned along those bonds. Where the top was low, the precursor was also drawn back out by stages, to look for a higher point on its way in. DFT then converged the best path's top and its products, but didn't follow the path between them. A saddle has a negative curvature in DFT along the reacting bonds, and may have soft unstable motions besides. Where none was reached, the top is a structure that springs held, without the springs' energy, which can lie above or below the true saddle. Where the way in has a top too, the values are for the one whose free energy at 500 K is estimated to be higher, and each rate takes whichever is higher by its own method and temperature. A second learned potential also annealed some of the best structures, and its structure is used where DFT found that clearly lower. A lower pose or path, or another reaction altogether, may exist.", "states": "All of these are r²SCAN+rVV10's, unless a key names another method. An atom's number is its place in the cell, and a bonded neighbour is any atom within about 1.3 times the sum of the covalent radii, which at a saddle can be a mere contact. Energies count from the surface before the step, with any arriving gas far away. The dipole is the whole cell's, and is positive where its positive end is on top. The room above a site is the mean distance to the inhibitors' nearest heavy atom from points 1.5, 3 and 4.5 Å above it, each counted up to 6 Å. Positions are those of the precursor and the atoms that hold it, with the vacuum along +z.", "rates": "Rates are by transition-state theory, from each named method's energies on r²SCAN+rVV10's structures, with a value for each temperature. The spread is the range of the methods' logarithms. rev-vdW-DF2 and optB88-vdW are close kin, so their agreement shows little. Gases are ideal, with their translation, rigid rotation, symmetry number and spin. Estimated vibrations come from a rule of ours, which turns a gas's rigid motions into soft vibrations and is fitted to calculated ones, so their prefactors are only typical ones. On 919 calculated states, most of them outside that fit, it misses the free energy's thermal part by 12% on average (about 13-fold in a rate at 280 °C), and by far more with bulky ligands, so it's shifted to match a like calculated state where there is one. For a bulky precursor that is bonded or reacting on an insulator's layer, that shift instead comes from fits of ours to how tightly its structure is held, made on about 4,000 calculated states. With each face left out in turn, they miss those states' thermal part by 5% on average (about threefold in a rate at 250 °C). They're less sure in the most crowded states, and at a top that is no saddle. On a conductor's layer the same fits are used, and are less sure, since they were made on insulators. They're corrected there by half of their mean miss on the clean face, for that precursor or else for others. Every site is taken to cover 0.2 nm², to match the calculated one, to ignore its neighbours and to trap each molecule that strikes it while it's empty. Desorption follows from that by detailed balance. “At once” marks a constant over kT/h, about 10¹³ s⁻¹, where this theory fails and no spread is given. A reaction's rate is how fast an unreacted site is converted for good, if that were its only reaction. A product can fall back until its by-product leaves, or until a further step uses it up, which is assumed to take a second. Only the time that a site spends unreacted is counted, so a rate can exceed that step's. An H atom that splits off an arriving molecule on a metal is assumed not to return. The rate includes the wait for a molecule, so it can't exceed the collisions, and methods that all reach that limit may still differ on the barrier. Tunnelling, other conformers and a weakly bound molecule's free gliding are left out, so the spread isn't the whole error. These are single steps on an ideal face, and not rates of growth. An unbonded top on the way in has a loose molecule's estimate, plus 0.14 eV at 500 K, which is the mean excess of six such tops' own vibrations on oxides."}, "known_errors": ["This method's transition states missed our check against measurements: r²SCAN+rVV10 put 18 of 19, mostly of small molecules on silicon and metals, lower against the gas than experiments do, and was off by 0.38 eV on average (76% of their mean size, or 3.7 decades in a rate at 250 °C), and rev-vdW-DF2 by 0.30 eV (59%). A second check judged r²SCAN+rVV10's mean errors by pass marks that we fixed beforehand. Its measurements are mostly of small molecules, and its desorptions mostly of weakly bound ones, near 200 K. The 55 free-energy barriers to desorption from metals were 22% off, mostly too high, which passes, but is no better than guessing one value for all (rev-vdW-DF2 was 30% off, mostly too low, and misses). Without Au and Ag r²SCAN+rVV10's error is 32%, which would miss. The 31 on bare oxides and graphite were 18% off, which passes (rev-vdW-DF2 was 29% off, and misses). The 20 prefactors of desorption were 1.5 decades off, mostly too high, which only just passes, but is no better than guessing one value for all. The 16 free-energy barriers to a first reaction on metals were 26% off, mostly too low, which misses (rev-vdW-DF2 was 26% off, mostly too low, and misses). The 14 free-energy barriers to a layer's decomposition on metals were 51% off, mostly too high, which misses, and is no better than guessing one value for all (rev-vdW-DF2 was 50% off, and misses). The worst was four times too high, in a perfect layer that left its fragments no free site, and 3 more layers gave no value. The 10 chances that a precursor reacts at a collision were 4.2 decades off, too high in 8, which misses, and is no better than guessing one value for all (rev-vdW-DF2 was 4.0 decades off, too high in 8, and misses). About half of those references are our estimates from the dose that saturates a face, whereas the calculation is for its best site. The 12 chances that H₂ or CH₄ reacts at a collision with a metal were 1.6 decades off, too high in 12, which passes (rev-vdW-DF2 was 1.0 decades off, too high in 10, and passes). The 43 full layers' densities were 27% off, which misses. On metals the outcome was right for 42 of 43 molecules that react on heating, and 18 of 27 that leave whole, which misses. Another 5 of its slowest cases hadn't ended. No rate was checked for a precursor of Mo, Ru or Hf, on a native oxide, or for any precursor on a layer.", "The layer is one packing in a small periodic cell, on an ideal slab, and a missing molecule repeats in every cell. A real layer has a range of gaps, and boundaries and dirt, and can spread aside to make room. A co-reactant can also change it, as by hydrolysing a silane's remaining ligands. So these numbers don't say whether a real film grows. No barrier in a layer has been checked against a measurement.", "Forty cases on layers were searched again, from another seed and with twice the effort. In r²SCAN+rVV10, 76 bound states moved by 0.06 eV on average (5% of the binding), and three were lower by 0.2 to 0.9 eV. 126 reactions' tops moved by 0.15 eV (13% of their mean distance from the gas's level): 12 were lower by 0.2 to 1.3 eV, and 14 higher by 0.2 to 1.0. So the fastest rate at 250 °C moved over a hundredfold on 17 of 75 faces. Both searches share their potentials and their rules for sites, and can miss the same path.", "Outside the rates, energies are electronic ones, extrapolated to no smearing, with no zero-point, thermal or entropy terms and no spin–orbit coupling. They hold for this slab and coverage, and the slab's size wasn't varied for this case.", "These are calculated steps on ideal slabs, and no forecast of whether or where a film grows, even where the methods agree. A rule that we built on such steps called 22 of 50 published cases of selective deposition rightly (44%), where always saying “no selectivity” gets 25."], "on_the_full_layer": {"the_layer_alone": {"room_above_the_roomiest_site_Å": 3.1, "work_function_eV": 3.59, "dipole_e_Å": 1.34}, "binding": {"doubts": ["Some of these results are doubtful; see the notes after them."], "value": {"quantity": "adsorption energy of the whole precursor, which is negative where it binds", "eV": {"r²SCAN+rVV10": -0.6, "optB88-vdW": -0.63, "rev-vdW-DF2": -0.43}, "agreement": "The slab's 3 methods with dispersion agree on the sign, and span 0.20 eV, or 33% of r²SCAN+rVV10's value."}, "held_by": "no bond or hydrogen bond, going by distances", "shortest_distances_Å": {"its O to an inhibitor's H": 2.51}, "height_of_its_Ru_above_the_undisturbed_layer's_highest_heavy_atom_Å": 2.8, "bader_charge_of_the_bound_molecule_e": -0.03, "notes_on_the_results": {"doubts": ["The whole precursor also has a lower state between the inhibitors. In r²SCAN+rVV10 it lies at -1.12 eV from the gas, and a held structure on that way in at +0.73. The rates don't wait in it, and so may be too high where it's cool."]}}, "reactions": [{"sort": "scission of its Ru–CO bond", "equation": "Ru(tmm)(CO)₃ → Ru(tmm)(CO)₂* + CO*"}, {"sort": "scission of one of its C–H bonds", "equation": "Ru(tmm)(CO)₃ → C₇H₅O₃Ru* + H*, by C–H scission", "outcome": "DFT converged a saddle, which in the learned potential leads from the whole precursor to the products.", "doubts": ["Its product was made from a whole precursor that had reached the metal, by moving one H atom, and no path to that form was searched.", "Some of these results are doubtful; see the notes after them."], "values": [{"quantity": "energy of the saddle, from the layer and the gas apart", "eV": {"r²SCAN+rVV10": 0.73, "optB88-vdW": 0.97, "rev-vdW-DF2": 0.97}, "agreement": "The slab's 3 methods with dispersion agree on the sign, and span 0.24 eV, or 33% of r²SCAN+rVV10's value."}, {"quantity": "barrier, from the bound precursor to the saddle", "eV": {"r²SCAN+rVV10": 1.33, "optB88-vdW": 1.59, "rev-vdW-DF2": 1.4}, "agreement": "The slab's 3 methods with dispersion span 0.26 eV, or 20% of r²SCAN+rVV10's value."}, {"quantity": "that top less the same reaction's on the clean face, each from its own reactants apart, in its own cell and at its own best site, which needn't be the same one", "eV": {"r²SCAN+rVV10": 4.64, "optB88-vdW": 3.86, "rev-vdW-DF2": 4.24}, "agreement": "The slab's 3 methods with dispersion agree on the sign, and span 0.78 eV, or 17% of r²SCAN+rVV10's value."}, {"quantity": "reaction energy with all the products on the surface, from the layer and the gas apart", "eV": {"r²SCAN+rVV10": -2.06, "optB88-vdW": -1.62, "rev-vdW-DF2": -1.63}, "agreement": "The slab's 3 methods with dispersion agree on the sign, and span 0.44 eV, or 21% of r²SCAN+rVV10's value."}], "states": [{"state": "the reaction's top", "energy_eV": 0.73, "lengths_Å": {"C150–H155": 1.56, "H155–Ru83": 3.46, "C150–Ru88": 2.1}, "height_of_its_Ru_above_the_undisturbed_layer's_highest_heavy_atom_Å": 1.7, "bonded_neighbours_Å": {"Ru83": "9 Ru at 2.54 to 2.73", "Ru88": "H155 1.63, C150 2.10, 9 Ru at 2.64 to 2.73", "C150": "H154 1.21, C151 1.48, Ru88 2.10, Ru87 2.20, Ru92 2.24", "H155": "Ru88 1.63"}, "bader_charges_e": {"Ru83": 0.01, "Ru88": 0.1, "C150": -0.37, "H155": -0.05}, "work_function_eV": 4.47, "dipole_e_Å": 0.56}, {"state": "the products on the surface", "energy_eV": -2.06, "lengths_Å": {"C150–H155": 4.21, "H155–Ru83": 1.9, "C150–Ru88": 2.04}, "height_of_its_Ru_above_the_undisturbed_layer's_highest_heavy_atom_Å": -0.6, "bonded_neighbours_Å": {"Ru83": "H155 1.90, 9 Ru at 2.57 to 2.75", "Ru88": "C150 2.04, 9 Ru at 2.61 to 2.71", "C150": "H154 1.17, C151 1.47, Ru88 2.04, Ru92 2.10, Ru87 2.36", "H155": "Ru79 1.87, Ru84 1.88, Ru83 1.90"}, "bader_charges_e": {"Ru83": 0.09, "Ru88": 0.14, "C150": -0.41, "H155": -0.29}, "work_function_eV": 3.81, "dipole_e_Å": 1.14}], "positions_Å": {"the reaction's top": "Ru83 5.37 3.12 12.30; Ru87 6.75 5.47 12.41; Ru88 4.06 5.44 12.41; Ru92 5.40 7.77 12.33; Ru149 4.55 6.52 17.03; C150 5.32 6.19 13.91; C151 5.73 5.82 15.28; C152 5.27 4.67 16.02; C153 6.53 6.68 16.11; H154 5.16 7.38 14.06; H155 3.84 5.72 14.00; H156 5.98 4.17 16.66; H157 4.55 4.01 15.54; H158 7.27 6.20 16.74; H159 6.86 7.63 15.71; C160 2.80 6.00 17.61; O161 1.78 5.72 18.05; C162 3.98 8.34 17.20; O163 3.54 9.39 17.35; C164 5.37 6.26 18.71; O165 5.87 6.16 19.73"}, "notes_on_the_results": {"doubts": ["The search moved inhibitors by up to 3.1 Å across the face, and the energies include that. No barrier to those moves was calculated, so the layer may block more than this shows."]}}, {"sort": "an attack at a lone pair of the inhibitor's N", "equation": "[C₇H₈N]* + Ru(tmm)(CO)₃ → [C₇H₈N]Ru(tmm)(CO)₂* + CO", "outcome": "DFT converged a saddle. On the way in between the inhibitors, the potential found no hump that lay above both its own top of the reaction and a level 1.1 eV under the gas.", "doubts": ["Some of these results are doubtful; see the notes after them."], "values": [{"quantity": "energy of the saddle, from the layer and the gas apart", "eV": {"r²SCAN+rVV10": 1.0, "optB88-vdW": 0.83, "rev-vdW-DF2": 1.11}, "agreement": "The slab's 3 methods with dispersion agree on the sign, and span 0.28 eV, or 28% of r²SCAN+rVV10's value."}, {"quantity": "barrier, from the bound precursor to the saddle", "eV": {"r²SCAN+rVV10": 1.6, "optB88-vdW": 1.46, "rev-vdW-DF2": 1.55}, "agreement": "The slab's 3 methods with dispersion span 0.14 eV, or 9% of r²SCAN+rVV10's value."}, {"quantity": "reaction energy with all the products on the surface, from the layer and the gas apart", "eV": {"r²SCAN+rVV10": 0.41, "optB88-vdW": 0.25, "rev-vdW-DF2": 0.53}, "agreement": "The slab's 3 methods with dispersion agree on the sign, and span 0.28 eV, or 68% of r²SCAN+rVV10's value."}, {"quantity": "reaction energy with its last product in the gas, from the layer and the gas apart", "eV": {"r²SCAN+rVV10": 0.63, "optB88-vdW": 0.51, "rev-vdW-DF2": 0.73}, "agreement": "The slab's 3 methods with dispersion agree on the sign, and span 0.22 eV, or 35% of r²SCAN+rVV10's value."}], "states": [{"state": "the reaction's top", "energy_eV": 1.0, "lengths_Å": {"Ru149–N138": 2.86, "Ru149–C160": 2.63}, "height_of_its_Ru_above_the_undisturbed_layer's_highest_heavy_atom_Å": 2.0, "bonded_neighbours_Å": {"N138": "H146 1.02, C137 1.37, Ru95 2.19", "Ru149": "C162 1.88, C164 1.89, C151 2.08, C153 2.14, C150 2.26, C152 2.31", "C160": "O161 1.14"}, "bader_charges_e": {"N138": -1.13, "Ru149": 0.87, "C160": 1.07}, "work_function_eV": 3.75, "dipole_e_Å": 1.2}, {"state": "the products on the surface", "energy_eV": 0.41, "lengths_Å": {"Ru149–N138": 2.32, "Ru149–C160": 5.67}, "height_of_its_Ru_above_the_undisturbed_layer's_highest_heavy_atom_Å": 1.6, "bonded_neighbours_Å": {"N138": "H146 1.02, C137 1.38, Ru95 2.30, Ru149 2.32", "Ru149": "C164 1.87, C162 1.88, C151 2.07, C153 2.17, C152 2.26, C150 2.28, N138 2.32", "C160": "O161 1.13"}, "bader_charges_e": {"N138": -1.13, "Ru149": 0.89, "C160": 1.19}, "work_function_eV": 4.08, "dipole_e_Å": 0.92}, {"state": "the surface without what leaves", "energy_eV": 0.63, "lengths_Å": {"Ru149–N138": 2.32}, "height_of_its_Ru_above_the_undisturbed_layer's_highest_heavy_atom_Å": 1.6, "bonded_neighbours_Å": {"N138": "H146 1.02, C137 1.38, Ru95 2.30, Ru149 2.32", "Ru149": "C164 1.87, C162 1.88, C151 2.07, C153 2.17, C152 2.26, C150 2.28, N138 2.32"}, "bader_charges_e": {"N138": -1.13, "Ru149": 0.89}, "work_function_eV": 4.1, "dipole_e_Å": 0.89}], "notes_on_the_results": {"doubts": ["Its saddle wasn't followed down to the reactants and the products."]}}], "rates": {"celsius": [150, 250, 350], "gas_pressure_Pa": 10, "log10_collisions_with_a_site_per_second": [4.2, 4.2, 4.1], "the_whole_molecule": {"vibrations": "estimated", "entropy_of_adsorption_J_per_mol_K_at_250_C_and_1_bar": -184, "desorption": {"log10_prefactor_per_second_at_250_C": 17.6, "arrhenius_activation_energy_eV_at_250_C": {"r²SCAN+rVV10": 0.49, "optB88-vdW": 0.51}, "log10_rate_constant_per_second": {"r²SCAN+rVV10": [11.7, 12.9, "at once"], "rev-vdW-DF2": ["at once", "at once", "at once"], "optB88-vdW": [11.4, 12.6, "at once"]}}, "log10_share_of_sites_taken_if_it_did_not_react": {"r²SCAN+rVV10": [-7.5, -8.7, -9.5], "rev-vdW-DF2": [-9.5, -10.3, -10.8], "optB88-vdW": [-7.2, -8.4, -9.2], "spread": [2.3, 1.9, 1.6]}}, "reactions": [{"equation": "Ru(tmm)(CO)₃ → Ru(tmm)(CO)₂* + CO*"}, {"equation": "Ru(tmm)(CO)₃ → C₇H₅O₃Ru* + H*, by C–H scission", "vibrations": "estimated", "over_its_transition_state_from_the_bound_molecule": {"log10_prefactor_per_second_at_250_C": 11.2, "arrhenius_activation_energy_eV_at_250_C": {"r²SCAN+rVV10": 1.06, "rev-vdW-DF2": 1.14, "optB88-vdW": 1.33}, "log10_rate_constant_per_second": {"r²SCAN+rVV10": [-1.4, 1.0, 2.6], "rev-vdW-DF2": [-2.3, 0.3, 2.0], "optB88-vdW": [-4.6, -1.6, 0.5], "spread": [3.2, 2.6, 2.1]}}, "log10_reverse_rate_constant_per_second": {"r²SCAN+rVV10": [-18.4, -12.2, -8.0], "rev-vdW-DF2": [-16.1, -10.4, -6.5], "optB88-vdW": [-15.9, -10.2, -6.3], "spread": [2.5, 2.0, 1.7]}, "log10_chance_that_a_colliding_molecule_reacts_before_it_leaves": {"r²SCAN+rVV10": [-13.2, -11.9, -11.0], "rev-vdW-DF2": [-16.0, -14.2, -12.9], "optB88-vdW": [-16.0, -14.2, -12.9], "spread": [2.8, 2.3, 1.9]}, "log10_rate_per_site_per_second_if_it_were_the_only_reaction": {"r²SCAN+rVV10": [-8.9, -7.7, -6.8], "rev-vdW-DF2": [-11.8, -10.0, -8.8], "optB88-vdW": [-11.8, -10.0, -8.8], "spread": [2.9, 2.3, 2.0]}}, {"equation": "[C₇H₈N]* + Ru(tmm)(CO)₃ → [C₇H₈N]Ru(tmm)(CO)₂* + CO, where the inhibitor's group is in square brackets", "vibrations": "estimated", "over_its_transition_state_from_the_bound_molecule": {"log10_prefactor_per_second_at_250_C": 12.6, "log10_rate_constant_per_second": {"r²SCAN+rVV10": [-5.1, -1.8, 0.5], "rev-vdW-DF2": [-4.6, -1.3, 0.9], "optB88-vdW": [-3.6, -0.5, 1.6], "spread": [1.5, 1.3, 1.1]}}, "log10_rate_per_site_per_second_if_it_were_the_only_reaction": {"r²SCAN+rVV10": [-12.7, -10.5, -8.9], "rev-vdW-DF2": [-14.1, -11.6, -9.9], "optB88-vdW": [-10.7, -8.9, -7.6], "spread": [3.4, 2.7, 2.3]}}]}}, "on_the_layer_with_one_molecule_missing": {"the_layer_alone": {"room_above_the_roomiest_site_Å": 5.0, "work_function_eV": 3.94, "dipole_e_Å": 1.06}, "binding": {"value": {"quantity": "adsorption energy of the whole precursor, which is negative where it binds", "eV": {"r²SCAN+rVV10": -4.01, "optB88-vdW": -3.2, "rev-vdW-DF2": -3.39}, "agreement": "The slab's 3 methods with dispersion agree on the sign, and span 0.81 eV, or 20% of r²SCAN+rVV10's value."}, "held_by": "bonding of its Ru to the face's Ru, bonding of its C to the face's Ru and bonding of its O to the face's Ru", "shortest_distances_Å": {"its C to the face's Ru": 2.13, "its Ru to the face's Ru": 2.57}, "height_of_its_Ru_above_the_undisturbed_layer's_highest_heavy_atom_Å": -0.8, "bader_charge_of_the_bound_molecule_e": -1.46}, "reactions": [{"sort": "scission of its Ru–CO bond", "equation": "Ru(tmm)(CO)₃ → Ru(tmm)(CO)₂* + CO*", "outcome": "DFT converged a saddle. On the way in between the inhibitors, the potential found no hump that lay above both its own top of the reaction and a level 1.1 eV under the gas.", "doubts": ["Some of these results are doubtful; see the notes after them."], "values": [{"quantity": "energy of the saddle, from the layer and the gas apart", "eV": {"r²SCAN+rVV10": -3.42, "optB88-vdW": -2.73, "rev-vdW-DF2": -2.87}, "agreement": "The slab's 3 methods with dispersion agree on the sign, and span 0.69 eV, or 20% of r²SCAN+rVV10's value."}, {"quantity": "barrier, from the bound precursor to the saddle", "eV": {"r²SCAN+rVV10": 0.59, "optB88-vdW": 0.47, "rev-vdW-DF2": 0.52}, "agreement": "The slab's 3 methods with dispersion span 0.12 eV, or 20% of r²SCAN+rVV10's value."}, {"quantity": "that top less the same reaction's on the clean face, each from its own reactants apart, in its own cell and at its own best site, which needn't be the same one", "eV": {"r²SCAN+rVV10": 0.51, "optB88-vdW": 0.42, "rev-vdW-DF2": 0.46}, "agreement": "The slab's 3 methods with dispersion agree on the sign, and span 0.09 eV, or 18% of r²SCAN+rVV10's value."}, {"quantity": "reaction energy with all the products on the surface, from the layer and the gas apart", "eV": {"r²SCAN+rVV10": -4.04, "optB88-vdW": -3.41, "rev-vdW-DF2": -3.53}, "agreement": "The slab's 3 methods with dispersion agree on the sign, and span 0.63 eV, or 16% of r²SCAN+rVV10's value."}], "states": [{"state": "the reaction's top", "energy_eV": -3.42, "lengths_Å": {"Ru133–C148": 3.45, "Ru133–Ru100": 2.83, "C148–Ru100": 2.42}, "height_of_its_Ru_above_the_undisturbed_layer's_highest_heavy_atom_Å": -0.7, "bonded_neighbours_Å": {"Ru100": "C148 2.42, 10 Ru at 2.63 to 2.83", "Ru133": "C144 1.87, C146 2.01, C134 2.17, C135 2.19, C136 2.26, Ru80 2.58, Ru96 2.76, Ru100 2.83", "C148": "O149 1.18, Ru99 1.89, Ru100 2.42"}, "bader_charges_e": {"Ru100": 0.0, "Ru133": 0.6, "C148": 0.75}, "work_function_eV": 4.12, "dipole_e_Å": 0.88}, {"state": "the products on the surface", "energy_eV": -4.04, "lengths_Å": {"Ru133–C148": 4.3, "Ru133–Ru100": 3.9, "C148–Ru100": 2.03}, "height_of_its_Ru_above_the_undisturbed_layer's_highest_heavy_atom_Å": -0.8, "bonded_neighbours_Å": {"Ru100": "C148 2.03, 9 Ru at 2.59 to 2.72", "Ru133": "C144 1.85, C146 1.99, C135 2.19, C134 2.23, C136 2.25, Ru76 2.64, Ru80 2.66, Ru96 2.70", "C148": "O149 1.20, Ru100 2.03, Ru99 2.08, Ru79 2.15"}, "bader_charges_e": {"Ru100": 0.14, "Ru133": 0.57, "C148": 0.59}, "work_function_eV": 4.22, "dipole_e_Å": 0.8}], "positions_Å": {"the reaction's top": "Ru80 -5.43 12.47 12.34; Ru84 -4.01 14.77 12.33; Ru92 -8.07 7.77 12.32; Ru96 -6.79 10.10 12.41; Ru97 -9.42 10.11 12.30; Ru99 -1.39 10.14 12.28; Ru100 -4.06 10.10 12.39; Ru133 -5.48 11.18 14.58; C134 -7.29 11.11 15.78; C135 -7.10 9.82 15.17; C136 -5.89 9.16 15.51; C137 -7.98 9.34 14.07; H138 -8.12 11.71 15.43; H139 -7.05 11.22 16.83; H140 -5.61 8.25 14.97; H141 -5.54 9.21 16.53; H142 -8.11 8.22 14.24; H143 -9.01 9.78 14.26; C144 -4.48 11.54 16.12; O145 -3.90 11.80 17.08; C146 -4.89 13.05 14.15; O147 -4.33 14.06 14.55; C148 -2.23 10.20 13.98; O149 -2.29 10.17 15.16"}, "notes_on_the_results": {"doubts": ["Its saddle wasn't followed down to the reactants and the products."]}}, {"sort": "the reaction of a pose as DFT relaxed it", "equation": "Ru(tmm)(CO)₃ → its products* (Ru–C parted)", "outcome": "A pose that the learned potential had reached from the gas, with springs keeping the precursor whole, reacted as DFT relaxed it. No barrier before that pose was searched for.", "values": [{"quantity": "reaction energy with all the products on the surface, from the layer and the gas apart", "eV": {"r²SCAN+rVV10": -3.64, "optB88-vdW": -2.91, "rev-vdW-DF2": -3.03}, "agreement": "The slab's 3 methods with dispersion agree on the sign, and span 0.73 eV, or 20% of r²SCAN+rVV10's value."}], "states": [{"state": "the products on the surface", "energy_eV": -3.64, "height_of_its_Ru_above_the_undisturbed_layer's_highest_heavy_atom_Å": -0.6, "bonded_neighbours_Å": {"Ru133": "C146 1.86, C148 2.00, C135 2.16, C137 2.18, C134 2.27, Ru96 2.59, Ru80 2.72, Ru76 2.97"}, "bader_charges_e": {"Ru133": 0.66}, "work_function_eV": 4.04, "dipole_e_Å": 0.95}]}], "not_searched": ["No further reaction was searched, since in the learned potential the precursor reacts freely with the face itself."], "note_on_the_rates": "The bound precursor hardly leaves at these temperatures, so its metal is taken up however slowly it then reacts.", "rates": {"celsius": [150, 250, 350], "gas_pressure_Pa": 10, "log10_collisions_with_a_site_per_second": [4.2, 4.2, 4.1], "the_whole_molecule": {"vibrations": "estimated", "entropy_of_adsorption_J_per_mol_K_at_250_C_and_1_bar": -214, "desorption": {"log10_prefactor_per_second_at_250_C": 19.1, "arrhenius_activation_energy_eV_at_250_C": {"r²SCAN+rVV10": 3.99, "rev-vdW-DF2": 3.37, "optB88-vdW": 3.18}, "log10_rate_constant_per_second": {"r²SCAN+rVV10": [-28.5, -19.3, -13.2], "rev-vdW-DF2": [-21.0, -13.3, -8.1], "optB88-vdW": [-18.8, -11.5, -6.6], "spread": [9.7, 7.8, 6.6]}}, "log10_share_of_sites_taken_if_it_did_not_react": {"r²SCAN+rVV10": [0.0, 0.0, 0.0], "rev-vdW-DF2": [0.0, 0.0, 0.0], "optB88-vdW": [0.0, 0.0, 0.0], "spread": [0.0, 0.0, 0.0]}}, "reactions": [{"equation": "Ru(tmm)(CO)₃ → Ru(tmm)(CO)₂* + CO*", "note": "By r²SCAN+rVV10 at 150 °C its product mostly falls back, so its rate rests on the assumed further step, and would be higher if that is quicker, as when its parts move apart on the metal or one of them desorbs.", "vibrations": "estimated", "over_its_transition_state_from_the_bound_molecule": {"log10_prefactor_per_second_at_250_C": 12.8, "arrhenius_activation_energy_eV_at_250_C": {"r²SCAN+rVV10": 0.57, "rev-vdW-DF2": 0.5, "optB88-vdW": 0.45}, "log10_rate_constant_per_second": {"r²SCAN+rVV10": [6.1, 7.4, 8.3], "rev-vdW-DF2": [6.9, 8.1, 8.8], "optB88-vdW": [7.5, 8.5, 9.2], "spread": [1.4, 1.1, 0.9]}}, "log10_reverse_rate_constant_per_second": {"r²SCAN+rVV10": [5.2, 6.6, 7.5], "rev-vdW-DF2": [4.7, 6.2, 7.2], "optB88-vdW": [4.4, 6.0, 7.0], "spread": [0.8, 0.6, 0.5]}, "log10_rate_of_first_reaching_its_product_per_site_per_second": {"r²SCAN+rVV10": [4.2, 4.2, 4.1], "rev-vdW-DF2": [4.2, 4.2, 4.1], "optB88-vdW": [4.2, 4.2, 4.1], "spread": [0.0, 0.0, 0.0]}, "log10_rate_per_site_per_second_if_it_were_the_only_reaction": {"r²SCAN+rVV10": [0.9, 0.8, 0.7], "rev-vdW-DF2": [2.2, 1.9, 1.7], "optB88-vdW": [3.0, 2.5, 2.2], "spread": [2.1, 1.7, 1.5]}}, {"equation": "Ru(tmm)(CO)₃ → its products* (Ru–C parted)", "note": "No barrier was found on the path to its product. By r²SCAN+rVV10 at 150 °C its product mostly falls back, so its rate rests on the assumed further step, and would be higher if that is quicker.", "vibrations": "estimated", "log10_rate_per_site_per_second_if_it_were_the_only_reaction": {"r²SCAN+rVV10": [-4.3, -3.5, -2.9], "rev-vdW-DF2": [-4.2, -3.4, -2.8], "optB88-vdW": [-3.3, -2.7, -2.2], "spread": [1.0, 0.8, 0.7]}}]}}, "run_times": ["annealing of the layer with the learned potential PET-MAD and D3(BJ), 2 runs (132 to 148 atoms): 364 to 415 s each on 16 vCPUs (AMD EPYC).", "search for the precursor's poses on the layer with the learned potential PET-MAD and D3(BJ), 2 runs (149 to 165 atoms): 578 to 645 s each on 16 vCPUs (AMD EPYC, Intel Xeon).", "search for the precursor's reaction in the layer with the learned potential PET-MAD and D3(BJ), 4 runs (149 to 165 atoms): 2,206 to 5,305 s each on 16 vCPUs (AMD EPYC).", "r²SCAN+rVV10 relaxation of a molecule in the DFT code, with the learned potential PET-MAD choosing the steps, 2 runs (2 to 17 atoms): 14 to 42 s each on 8 vCPUs (AMD EPYC).", "r²SCAN+rVV10 single point of a molecule in the DFT code, with a search for lower electronic states, 2 runs (2 to 17 atoms): 18 to 45 s each on 8 vCPUs (AMD EPYC).", "r²SCAN+rVV10 relaxation, with the learned potential PET-MAD choosing the steps, 22 runs (132 to 165 atoms): 67 to 1,844 s each on 16 vCPUs (AMD EPYC, Intel Xeon).", "anneals by molecular dynamics, and relaxations with a learned potential, and not DFT, 10 runs (149 to 165 atoms): 125 to 195 s each on one shared H100.", "r²SCAN+rVV10 single point, with a search for lower electronic states, 17 runs (132 to 165 atoms): 1,519 to 5,323 s each on 16 vCPUs (AMD EPYC, Intel Xeon).", "r²SCAN+rVV10 held relaxation, with the learned potential PET-MAD choosing the steps (165 atoms): 653 s on 16 vCPUs (Intel Xeon).", "r²SCAN+rVV10 search for a saddle in the DFT code, with the learned potential PET-MAD choosing the steps, 8 runs (149 to 165 atoms): 457 to 5,919 s each on 16 vCPUs (AMD EPYC, Intel Xeon).", "rev-vdW-DF2 single point, with a search for lower electronic states, 16 runs (132 to 165 atoms): 780 to 2,540 s each on 16 vCPUs (AMD EPYC, Intel Xeon).", "optB88-vdW single point, with a search for lower electronic states, 16 runs (132 to 165 atoms): 715 to 3,092 s each on 16 vCPUs (AMD EPYC, Intel Xeon).", "rev-vdW-DF2 single point of a molecule in the DFT code, with a search for lower electronic states, 2 runs (2 to 17 atoms): 12 to 36 s each on 8 vCPUs (AMD EPYC).", "optB88-vdW single point of a molecule in the DFT code, with a search for lower electronic states, 2 runs (2 to 17 atoms): 10 to 38 s each on 8 vCPUs (AMD EPYC)."]}